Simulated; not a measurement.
{"formula": "ZnZrN2", "space_group": "P3m1", "property": "refractive index and optical absorption", "method": {"name": "r²SCAN by independent particles, moved to HSE06's gap, without excitons, local fields, phonons or spin–orbit coupling", "program": "dft", "known_error": "In our tests on 54 crystals with direct gaps over 1.2 eV, it missed the refractive index measured below the gap by 3% on average, while Abbe numbers were about a quarter too high, and absorption near the edge was often only half the measured."}, "notes": ["The onsets share the error of HSE06's gap. In our tests on 150 semiconductors to which it gave 1 to 4 eV, HSE06 missed the measured gap by 0.3 eV on average, and was up to about 1 eV too narrow in ionic ones.", "The remaining notes are on the crystal's structure and ground state.", "The gap in r²SCAN is typically 20 to 30% too narrow, by our tests."], "values": {"refractive_index_at_long_wavelengths": 2.67, "electronic_permittivity": 7.12, "refractive_index_at_589_nm": 2.82, "refractive_index_at_589_nm_by_polarisation": {"across c": 2.89, "along c": 2.67}, "birefringence_at_long_wavelengths": 0.186, "birefringence_at_589_nm": 0.219, "abbe_number": 15, "onset_of_direct_absorption_at_1_per_μm_eV": 3.94, "onset_above_band_gap_eV": 0.73, "onset_of_direct_absorption_at_10_per_μm_eV": 4.03, "direct_absorption_at_589_nm_per_μm": 0, "efficiency_of_an_ideal_solar_cell_0.5_μm_thick_by_direct_absorption_percent": 0.0}, "structure": {"cell": {"a": 3.279, "c": 5.275}, "sites": [["Zn", "1a", 0, 0, 0], ["Zr", "1b", "1/3", "2/3", 0.448], ["N", "1a", 0, 0, 0.6332], ["N", "1c", "2/3", "1/3", 0.1899]], "relaxed_in": "r²SCAN", "starting_structure": "a calculated one from the Materials Project"}, "ground_state": {"method": "r²SCAN", "program": "dft", "energy_above_hull_meV_per_atom": 0, "magnetic_order": "none"}, "notes_on_the_results": {"notes": ["Every transition is moved up by 0.84 eV, which makes the least direct gap 3.94 eV, as in HSE06. The band gap in HSE06 is 3.21 eV, and without phonons nothing is absorbed between the two.", "The transition across r²SCAN's least direct gap, at L, is allowed: its Kane energy 2|p|²/m is 1.0 eV, as a mean over polarisations (1.5 across c and 0.00 along c).", "Some polarisation reaches 1 per μm at 3.94 eV, and at 4.04 eV all of them do, a spread of 0.10 eV. By axis, it is first reached at 3.94 eV across c and 4.04 eV along c.", "Up to 11 eV, the mean ε₂, smoothed, has peaks of 15 at 4.5 eV, 8.3 at 6.8 eV and 8.1 at 8.8 eV."]}, "run_times": {"this_property": ["HSE06 single point with band energies, 2 runs (4 atoms, 240 k-points): 11 s (bands at 1 k-point) and 13 s (bands at 2 k-points) on 16 vCPUs (AMD EPYC).", "r²SCAN single point with independent-particle optics, 2 runs (4 atoms, 450 k-points): 8 s (1 k-point for the optics, 12 empty bands) and 50 s (17 empty bands) on 4 vCPUs.", "Together these used 10 vCPU-minutes."]}}